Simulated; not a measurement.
{"film": "Ni2Al3", "face": "Ni₂Al₃(10-11)", "precursor": "Ni(tmeda)Cl2", "co_reactants": ["AlH3(N(CH3)3)"], "abbreviations": {"tmeda": "tetramethylethylenediamine, C6H16N2"}, "about": "A calculated cycle of thermal atomic layer deposition (ALD), in growth on one face of the film itself, so it says nothing of nucleation on another material. Its values are calculated, and use a measurement only where they say so. The precursor and the process may never have been tried, and volatility wasn't calculated. * marks an adsorbed species, (g) a gas and (s) a solid. Formulas show which atoms are joined, and no multiple bonds.", "caveat": "In rev-vdW-DF2's tests of this slab with Cl, CO and an adatom, a finer k-mesh than the energies' moved an energy of adsorption by up to 0.01 eV (0.9%), a wider cell (where the site was the same) by 0.01 eV (0.9%), and more held layers by 0.04 eV (2.9%), where the percentages are of those energies' mean size.", "series": ["Thermal ALD on Ni₂Al₃(10-11) with AlH3(N(CH3)3), in which the metal's precursor changes", "Thermal ALD on Ni₂Al₃(10-11) from Ni(tmeda)Cl2, in which the co-reactant changes", "Thermal ALD from Ni(tmeda)Cl2 and AlH3(N(CH3)3), in which the film or its face changes"], "conditions": "Ni(tmeda)Cl2 at 10 Pa for 2 s, then AlH3(N(CH3)3) at 100 Pa for 10 s, each followed by 5 s in vacuum.", "method": {"slab": "The slab was cut from the crystal at rev-vdW-DF2's lattice (a = 4.023, c = 4.895 Å), and is 8.5 Å thick, with its lowest 56% of atoms held and Al outermost. In rev-vdW-DF2 it had the lowest surface energy of 27 endings of 9 low-index faces that aren't polar, each in its smallest cell, at chemical potentials midway between those of the film's equilibria with its two neighbouring solids.", "dft": "Plane-wave PAW DFT in our DFT code. Each adsorbed fragment and each step was calculated alone on a slab about 11 to 14 Å wide. Learned potentials proposed poses and paths, and rev-vdW-DF2 gave the structures and the adsorbates' harmonic vibrations. r²SCAN+rVV10, optB88-vdW and RPBE are single points on those. optB88-vdW is close kin to rev-vdW-DF2, so their agreement shows little. RPBE has no dispersion, and can leave a molecule unbound on those structures, which acts as a false barrier to its landing, so its kinetics means little for bulky precursors.", "network": "The steps were listed by rule: the loss of each ligand, the scissions of small fragments, chosen transfers of H and of ligands, and the ways to volatile products. A step outside that list may be faster. A metal complex or silane that any of our cycles doses is taken only in the pose in which it lands, even where a step makes it on the face. Some have a form that is lower by 0.2 to about 2 eV, so such a step can be far too slow. A larger ligand breaks down only by the one or two routes that a rough search with the learned potential PET-MAD found easiest, and takes H in one order. That choice matters: for one Ru precursor, adding other cycles' carbon fragments cut the growth 7 to 600 times, and the precursor's own deposition thousands of times. The co-reactant by itself runs on all this cycle's steps, which depend on the precursor's ligands, so its own deposit, and whether growth counts as self-limited, can differ greatly between cycles on one face.", "rates": "Harmonic transition-state theory, on the adsorbates' own modes less a saddle's lowest, with those under 50 cm⁻¹ raised to that, and ideal gases with their full entropy. There's no tunnelling, and equivalent paths count once. Diffusion and a molecule's landing in its adsorbed state are assumed to have no barrier. An atom joins or leaves a solid, with no barrier, as a bare adatom. On a flat face a lone one usually lies well above the solid, so the last ligand may leave more easily at a real step or island. A metal atom can also do so with one of the face's O, as at a kink, and in a further run with one halogen. Either can give etching, which may or may not be real. Where DFT's layers of a compound film's own elements, or of Al or Zn, gather into islands, atoms also pass straight between those and the solids, which can speed etching as well as growth, though a step's values are a lone adatom's. Other atoms first have to leave theirs.", "simulation": "Our own mean-field rate equations, with 15 sites a nm² and nothing fitted to measurements, ran from the clean face for up to 100 cycles. Residues can go on building up for thousands, so even a growth that isn't marked as still changing may later fall, or stop. By-products never return, one with a metal, Si or B but no C or H leaves no faster than its vapour pressure in that functional allows (where it isn't also a reactant, and the calculated solids and 100 Pa of O2 can make it up; RPBE's is often many powers of ten above the others', and can give false etching), and the face keeps its structure. In a cycle, residues stay on top and block the face, and a solid that their chemical potentials favour is only noted. The precursor was also run by itself, on the steps that all its cycles on this face share, and once more with its metal's carbides, nitrides, oxides and phosphides free to grow and one atomic layer of the film within reach. Any carbon of its own can also become graphite, with no barrier, in a third such run, and in no other. In those three its own O, and its N except on a nitride, are crowded as its other fragments are. No other solid has a surface of its own, so the model can miss the growth of an oxide that ends a real window. The cycles ended sooner only where they repeated exactly, or were very slow to integrate. Any others are marked as still changing if their deposit varied by over 5% plus 0.005 atoms a nm² in the last 30, unless they swing. A swing's mean can depend on the time steps. The metal and each calculated compound of the film's two elements can grow, with no barrier to nucleation or to mixing, though a bare metal atom reaches a compound only through its pure solid, and one atomic layer of the earlier film can react in each cycle, or in the whole of a reactant's run by itself. Many windows rest on that depth. Bare foreign adatoms that are under 1e-20 a site name no solid, unless the face also holds islands of them, or bare carbon chains.", "crowding": "A fragment's binding weakens as in DFT's layers of it, or of one with the same two or more atoms other than H, and steeply beyond the densest, which a small cell can make too sharp for a large ligand. Any other, and NH3, is raised by the layer's spreading pressure times its van der Waals footprint, and if it's volatile by at most its binding. Any attraction in DFT's layers is left out, unless single atoms gather into islands. A gas with a calculated vapour pressure counts as volatile above 1e-4 Pa, a sharp switch that can itself start or stop the growth. Only this cycle's own layers lend their curves, so another cycle on this face may crowd the same fragment differently. A molecule that may lie on top of the layer takes almost no room, so one that evaporates slowly can pile up past a layer. A metal complex's saddle is raised as its reactants are, and any other by the mean of its two sides. There are no hydrogen bonds between unlike species, so NH3 and H2O are hindered too much. In 5678 of our rev-vdW-DF2 calculations of a fragment or a saddle in a layer of another, made after this rule was chosen, the mean rise was 0.52 eV, and 0.80 eV by this rule, whose mean error was 0.50 eV (77% of the rises' mean size). 40% of those layers were of O, CO, Cl or F, and 75% on pure metals. A full layer can jam, since a step's products need their whole size in it, which can give a false lack of growth. Growth can be very sensitive to those sizes: making one residue 7% smaller cut one cycle's a hundredfold, and giving fragments that differ only in H their own sizes, in place of one, moved some onsets by over 200 K, in several functionals alike. The model also assumes that H crowds only H, that bare metal atoms crowd only each other, that a co-reactant's own O, N, halogen, Si, B, Al or Zn species crowd only each other (but for O beside a halide or oxide precursor), and that all the rest crowd each other. In DFT's layers those groups do crowd each other. The assumption stands in for a real layer's defects and for reactions on top of it, so the groups' amounts can add up to more than a real face holds. One further run has a single group. Where a layer was calculated in two cells, and its lone fragment binds more strongly in the wider one than in the narrower, that gain is left out, as is any smaller repulsion. Once off its Al, the alane's amine is crowded with the precursor's residues, on its own layer's curve, but is raised by at most its binding."}, "checks_against_measurements": ["This model missed our pass mark against published processes (70% of each outcome right, and temperatures within 50 K, better than guessing their median and 75% in order). So did an earlier version, whose cases guided its changes. It ran at its own doses, on flat faces, and is fitted to no case, but wasn't built blind to any. Growth counted, self-limited or not, at any temperature that the paper tried, unless one foreign solid stayed favoured. The figures are rev-vdW-DF2's. Its new cases are too few for a pass. Of 6 processes that grew the metal, it grew it in 3, but all of those are just old cases with one more dose. In 6 that grew an oxide or a nitride, it grew no metal, but nothing else either. For 7 precursors, its temperatures of decomposition were a mean 219 K from the published ones (42% of the absolute temperature; +162 K with its sign), or 120 K (23%; +40 K) if their carbon can become graphite, against 85 K for guessing their median. Many of the published ones are only upper bounds, and one is disputed. On the old cases, which are no test of the changes, it grew the metal in 19 of the 24 that did (RPBE in 4, and rev-vdW-DF2 in 2 if every adsorbate crowds every other), and wrongly in 3 of the 11 that didn't. It was off by 78 K (16%; +58 K) in 18 lowest reported temperatures of growth, against 47 K for guessing, and by 267 K (50%; +255 K) in 8 of decomposition, or 126 K (24%; +37 K) with graphite, against 86 K. Temperatures outside 50 to 650 °C count as those ends, and without graphite 9 of the 15 precursors didn't decompose below 650 °C. Most of the processes that grew the metal burn the ligands of Ru, Rh or Ir, and none confirms the model's growth from a chloride, or of a silicide or an aluminide.", "The model also missed our pass mark on published processes for Co, Cu, Ni, Pt, W and four nitrides, with no silicide or aluminide among them. They were listed beforehand, but the model was then changed after runs on closely related cycles, and a few weren't calculated. In rev-vdW-DF2 it grew the metal in 13 of 15 that did (7 if every adsorbate crowds every other, and 4 in RPBE), though two of those were only a Cu precursor's own decomposition. The count stayed at 13 until more of nitrogen's steps were added, which made it 14, but that came after these results had been seen, so the gain is no test. It grew the metal in just 2 of 12 more that had been set aside as poorer tests. It grew a conducting nitride in 2 of 10 that did, and only from 450 °C. Of 28 that gave an oxide, another nitride or nothing, it wrongly grew the conductor in 11 (4 with that crowding), and nothing in 14. With O₂ or O₃ as the only co-reactant, all 12 processes of Co, Cu, Ni and W really gave oxides, but it gave the metal in 7. It was off by a mean 122 K (23% of the absolute temperature; +89 K with its sign) in 11 lowest reported temperatures of growth, most of all on the nitrides, against 79 K for guessing their median. In 11 temperatures of decomposition, many only bounds and none on Cu or Ni, it was off by 264 K (51%; +264 K), or 135 K (26%; +84 K) with graphite, against 66 K. Those figures count as 650 °C the 2 that didn't grow below that, and the 7 that didn't decompose (1 with graphite).", "Against the tabulated enthalpies of 26 whole reactions of 12 precursors (halides, carbonyls and RuO₄), for each molecule of precursor, the mean absolute error was 1.57 eV (47% of the mean size) in rev-vdW-DF2, 1.59 (47%) in r²SCAN+rVV10, 1.94 (57%) in optB88-vdW and 1.76 (52%) in RPBE. Every one was too far uphill in every method, so the methods' spread doesn't show this error. VASP repeated three of them in all but RPBE, and was a further 0.05 to 0.36 eV uphill (2% to 13% of the error). In rev-vdW-DF2, 93 differences between them of over 0.3 eV (5.1 on average) were 15% off, and 95% had the right sign. So rev-vdW-DF2 missed our pass mark (0.5 eV and 15%). For 3 that burn two precursors' ligands, the mean absolute error was 5.53 eV (8.9% of the mean size) in rev-vdW-DF2, 4.46 (7.1%) in r²SCAN+rVV10, 5.67 (9.1%) in optB88-vdW and 4.88 (7.8%) in RPBE. So rev-vdW-DF2 missed our pass mark (the same).", "Against 15 barriers of small molecules on Ru, Rh, Ir and NiAl, derived from measurements (three are those of functionals that match molecular beams, one of them RPBE), the mean absolute error was 0.41 eV (46% of the mean size) in rev-vdW-DF2, 0.50 (55%) in r²SCAN+rVV10, 0.35 (39%) in optB88-vdW and 0.16 (18%) in RPBE. On average rev-vdW-DF2 put the 7 from the gas 0.56 eV (77%) too low, the 5 splittings on the surface 0.29 eV (31%) too low and the 3 recombinations 0.28 eV (22%) too high. In rev-vdW-DF2, 29 differences between them of over 0.2 eV (0.87 on average) were 58% off, and 86% had the right sign. So rev-vdW-DF2 missed our pass mark (0.2 eV and 25%, with differences under 50% off and 85% right in sign). RPBE met it. Trends between faces are barely tested. No measured case had a halogen, a precursor or a large ligand, or was on Mo or a silicide.", "Against 9 binding energies of H, O and small molecules on Ru, Rh and Ir, derived from measurements, the mean absolute error was 0.33 eV (29% of the mean size) in rev-vdW-DF2, 0.49 (43%) in r²SCAN+rVV10, 0.33 (29%) in optB88-vdW and 0.29 (25%) in RPBE. In rev-vdW-DF2, all of them were too strong. RPBE's error is mostly that of NH₃ and two alkanes, which it binds too weakly or not at all. In rev-vdW-DF2, 7 differences between them of over 0.2 eV (0.61 on average) were 25% off, and 100% had the right sign. So rev-vdW-DF2 missed our pass mark (0.2 eV and 25%, with differences under 50% off and 85% right in sign). Trends between faces are barely tested. No measured case had a halogen, a precursor or a large ligand, or was on Mo or a compound."], "this_network": {"fragments": 94, "steps": {"with a saddle": 134, "with no saddle on their lowest proposed path": 1, "with an estimated top": 5, "dropped, since a fragment of theirs falls apart by itself": 1}, "layers": 17}, "how_steps_are_given": "Each functional's list is the reaction energy and the barrier (electronic, in eV), and log10 of the rate constant per second at 200, 300 and 400 °C. All are for the bare face, and count from reactants that lie apart, so crowding changes them. A rate is the constant times each reactant's coverage, and a landing's is for one site at its dose's pressure. The bonds and the prefactor are rev-vdW-DF2's, and the prefactor goes with the electronic barrier at 300 °C. The lists of fastest steps rank only scissions, chosen transfers and desorption, and not additions or most other reverse steps, which may be faster.", "cycle": {"simulation": "rev-vdW-DF2's at 50 °C", "outcome": "the cycles deposit an excess of the co-reactant's metal, off the film's composition, with solid Al4C3 favoured; the co-reactant by itself, from the clean face, goes on depositing its own metal", "its last cycle's balance for each Ni atom, to two figures, without traces but with side reactions, which an endless supply of gas can make huge": "Ni(tmeda)Cl2(g) + 27 AlH3(N(CH3)3)(g) → 0.99 NiAl3(s) + 23 Al(s) + 0.56 AlCl3(g) + 0.15 AlHCl2(g) + tmeda(g) + 27 N(CH3)3(g) + 41 H2(g)", "doubt": "For its gases to leave at 50 °C, the model's crowding has to weaken their binding: AlCl3's by at least 1.4 eV. On a real face they may stay, or react in another way.", "route": "One closed route along that cycle's net flows, for one unit of NiAl3. Others run beside it, so its net reaction needn't be the balance.", "net": {"reaction": "Ni(tmeda)Cl2(g) + 11/3 AlH3(N(CH3)3)(g) → NiAl3(s) + 2/3 AlCl3(g) + tmeda(g) + 11/3 N(CH3)3(g) + 11/2 H2(g)", "electronic energy, and free energy at 200, 300 and 400 °C with each gas at 1 bar, in eV": {"rev-vdW-DF2": [-2.95, -7.0, -7.77, -8.55], "r²SCAN+rVV10": [-2.18, -6.22, -6.99, -7.77], "optB88-vdW": [-2.25, -6.3, -7.07, -7.85], "RPBE": [-3.95, -7.99, -8.77, -9.54]}, "agreement": "The functionals agree on the sign at 300 °C, where they differ by up to 1.78 eV, or 23% of its mean size.", "by_other_methods": {"about": "Enthalpy at 298 K, partly from measurement. The gases and the solid's free atoms are in each method, in Gaussians, with rev-vdW-DF2's vibrations. The atoms condense by their elements' measured enthalpies of sublimation (CRC Handbook, 2000), and a compound forms from its elements in rev-vdW-DF2. It has no spin–orbit coupling, whose lowering of a heavy atom would put deposition further downhill. No rate or simulation uses it. Against the tabulated enthalpies of 12 reductions of gaseous halides and oxides by H₂, the mean absolute error was 0.46 eV (20% of the mean size) in ωB97M-V, 0.55 (23%) in ωB97M(2) and 0.35 (15%) in CCSD(T). So ωB97M-V missed our pass mark (0.5 eV and 15%). On the 26 reactions by which the slabs' methods were checked, the mean absolute error was 0.72 eV (21% of the mean size) in ωB97M-V, 0.85 (25%) in ωB97M(2) and 0.32 (9.4%) in CCSD(T). On the 3 that burn ligands, the mean absolute error was 1.68 eV (2.7% of the mean size) in ωB97M-V, 1.68 (2.7%) in ωB97M(2) and 0.32 (2.1%) in CCSD(T) (on the 1 that gave a value). No scored case had Rh or Ir. The double hybrid ωB97M(2) can break down on Ni and Co complexes: it gives 4.0 eV for Ni(CO)4 → Ni + 4 CO, over twice CCSD(T)'s 1.9. No scored case had Co.", "enthalpy_at_25_°C_eV": {"CCSD(T)": -1.85, "ωB97M-V": -1.96, "ωB97M(2)": -1.65}}}, "doses": [{"dose": "Ni(tmeda)Cl2", "sum": "2/3 Al(s) + Ni(tmeda)Cl2(g) + 3 Al* → NiAl3(s) + 2/3 AlCl3(g) + tmeda(g)", "steps": [{"step": "Ni(tmeda)Cl2(g) → Ni(tmeda)Cl2*", "rev-vdW-DF2": [-4.91, 0.0, 3.7, 3.7, 3.6], "r²SCAN+rVV10": [-4.47, 0.0, 3.7, 3.7, 3.6], "optB88-vdW": [-5.03, 0.0, 3.7, 3.7, 3.6], "RPBE": [-3.09, 0.0, 3.7, 3.7, 3.6]}, {"step": "Ni(tmeda)Cl2* → NiCl2* + tmeda*", "times": "1/3", "note": "Its lowest proposed path only rose, with no saddle, so the barrier is a lower bound for that path.", "rev-vdW-DF2": [-0.17, 0.37, 9.1, 9.8, 10.2], "r²SCAN+rVV10": [-0.17, 0.41, 8.7, 9.4, 10.0], "optB88-vdW": [-0.13, 0.36, 9.2, 9.8, 10.3], "RPBE": [-0.37, 0.24, 10.5, 10.9, 11.2], "log10_prefactor": 13.0}, {"step": "NiCl2* → NiCl* + Cl*", "times": "1/3", "rev-vdW-DF2": [-0.26, 0.12, 11.2, 11.5, 11.6], "r²SCAN+rVV10": [-0.16, 0.2, 10.4, 10.8, 11.0], "optB88-vdW": [-0.26, 0.1, 11.4, 11.6, 11.7], "RPBE": [-0.29, 0.12, 11.3, 11.5, 11.6], "bonds_at_the_saddle": "Ni–Cl 2.96 Å", "log10_prefactor": 12.5}, {"step": "Al(s) → Al*", "times": "2/3", "reaction_energy_eV": {"rev-vdW-DF2": -0.08, "r²SCAN+rVV10": 0.0, "optB88-vdW": -0.17, "RPBE": -0.1}}, {"step": "Ni(tmeda)Cl2* + Al* → Ni(tmeda)Cl* + AlCl*", "times": "2/3", "rev-vdW-DF2": [-0.28, 0.53, 7.2, 8.2, 8.9], "r²SCAN+rVV10": [-0.29, 0.73, 5.0, 6.4, 7.4], "optB88-vdW": [-0.27, 0.52, 7.3, 8.3, 8.9], "RPBE": [-0.71, 0.53, 7.3, 8.2, 8.9], "bonds_at_the_saddle": "Ni–Cl 3.84 Å, Cl–Al 3.00 Å", "log10_prefactor": 12.8}, {"step": "Ni(tmeda)Cl* → NiCl* + tmeda*", "times": "2/3", "rev-vdW-DF2": [0.19, 0.62, 6.9, 8.0, 8.8], "r²SCAN+rVV10": [0.3, 0.73, 5.8, 7.1, 8.0], "optB88-vdW": [0.21, 0.6, 7.1, 8.2, 8.9], "RPBE": [0.17, 0.6, 7.2, 8.2, 9.0], "bonds_at_the_saddle": "Ni–N 3.12 Å", "log10_prefactor": 13.5}, {"step": "tmeda* → tmeda(g)", "rev-vdW-DF2": [1.65, 1.65, 2.7, 5.6, 7.5], "r²SCAN+rVV10": [1.76, 1.76, 1.6, 4.6, 6.7], "optB88-vdW": [1.72, 1.72, 2.0, 5.0, 7.1], "RPBE": [0.18, 0.18, 13.0, 13.1, 13.1], "log10_prefactor": 20.1}, {"step": "NiCl* → Ni* + Cl*", "rev-vdW-DF2": [0.13, 0.33, 9.1, 9.7, 10.1], "r²SCAN+rVV10": [0.29, 0.45, 7.8, 8.6, 9.2], "optB88-vdW": [0.11, 0.31, 9.3, 9.8, 10.3], "RPBE": [0.12, 0.35, 8.9, 9.5, 10.0], "bonds_at_the_saddle": "Ni–Cl 3.02 Å", "log10_prefactor": 12.6}, {"step": "AlCl* + Cl* → AlCl2*", "times": "2/3", "rev-vdW-DF2": [0.5, 0.68, 5.2, 6.4, 7.3], "r²SCAN+rVV10": [0.6, 0.69, 5.0, 6.3, 7.2], "optB88-vdW": [0.46, 0.66, 5.3, 6.6, 7.4], "RPBE": [0.63, 0.83, 3.5, 5.1, 6.2], "bonds_at_the_saddle": "Al–Cl 2.92 Å", "log10_prefactor": 12.4}, {"step": "AlCl2* + Cl* → AlCl3*", "times": "2/3", "rev-vdW-DF2": [-0.09, 0.39, 8.5, 9.3, 9.8], "r²SCAN+rVV10": [-0.19, 0.34, 9.1, 9.7, 10.1], "optB88-vdW": [-0.11, 0.39, 8.5, 9.2, 9.7], "RPBE": [0.02, 0.47, 7.6, 8.5, 9.1], "bonds_at_the_saddle": "Al–Cl 3.31 Å", "log10_prefactor": 12.6}, {"step": "AlCl3* → AlCl3(g)", "times": "2/3", "rev-vdW-DF2": [2.56, 2.56, -10.1, -5.6, -2.4], "r²SCAN+rVV10": [2.66, 2.66, -11.2, -6.4, -3.1], "optB88-vdW": [2.65, 2.65, -11.0, -6.3, -3.0], "RPBE": [1.81, 1.81, -2.1, 1.0, 3.2], "log10_prefactor": 17.0}, {"step": "Ni* → Ni(s)", "reaction_energy_eV": {"rev-vdW-DF2": 0.06, "r²SCAN+rVV10": -0.2, "optB88-vdW": 0.13, "RPBE": 0.2}}, {"step": "1/3 Ni(s) + Al* → 1/3 NiAl3(s)", "times": "3", "reaction_energy_eV": {"rev-vdW-DF2": -0.47, "r²SCAN+rVV10": -0.54, "optB88-vdW": -0.41, "RPBE": -0.43}}]}, {"dose": "AlH3(N(CH3)3)", "sum": "11/3 AlH3(N(CH3)3)(g) → 2/3 Al(s) + 3 Al* + 11/3 N(CH3)3(g) + 11/2 H2(g)", "steps": [{"step": "AlH3(N(CH3)3)(g) → AlH3(N(CH3)3)*", "times": "11/3", "rev-vdW-DF2": [-2.08, 0.0, 4.9, 4.9, 4.9], "r²SCAN+rVV10": [-2.41, 0.0, 4.9, 4.9, 4.9], "optB88-vdW": [-2.03, 0.0, 4.9, 4.9, 4.9], "RPBE": [-1.3, 0.0, 4.9, 4.9, 4.9]}, {"step": "AlH3(N(CH3)3)* → AlH2(N(CH3)3)* + H*", "times": "11/3", "rev-vdW-DF2": [0.09, 0.49, 9.1, 9.9, 10.5], "r²SCAN+rVV10": [0.17, 0.61, 7.9, 8.9, 9.7], "optB88-vdW": [0.06, 0.49, 9.1, 9.9, 10.5], "RPBE": [0.03, 0.41, 9.9, 10.6, 11.1], "bonds_at_the_saddle": "Al–H 2.98 Å", "log10_prefactor": 14.2}, {"step": "AlH2(N(CH3)3)* → AlH(N(CH3)3)* + H*", "times": "11/3", "rev-vdW-DF2": [-0.09, 0.36, 9.9, 10.5, 11.0], "r²SCAN+rVV10": [-0.05, 0.44, 9.1, 9.8, 10.4], "optB88-vdW": [-0.12, 0.37, 9.8, 10.5, 10.9], "RPBE": [-0.23, 0.32, 10.4, 10.9, 11.3], "bonds_at_the_saddle": "Al–H 2.82 Å", "log10_prefactor": 13.7}, {"step": "AlH(N(CH3)3)* → Al(N(CH3)3)* + H*", "times": "11/3", "rev-vdW-DF2": [-0.28, 0.29, 10.0, 10.5, 10.9], "r²SCAN+rVV10": [-0.28, 0.33, 9.6, 10.2, 10.6], "optB88-vdW": [-0.31, 0.26, 10.4, 10.8, 11.1], "RPBE": [-0.38, 0.35, 9.3, 9.9, 10.4], "bonds_at_the_saddle": "Al–H 3.05 Å", "log10_prefactor": 13.1}, {"step": "Al(N(CH3)3)* → Al* + N(CH3)3*", "times": "11/3", "rev-vdW-DF2": [-0.09, 0.68, 6.8, 7.9, 8.8], "r²SCAN+rVV10": [-0.04, 0.83, 5.1, 6.6, 7.7], "optB88-vdW": [-0.09, 0.65, 7.1, 8.3, 9.1], "RPBE": [0.21, 0.66, 7.0, 8.2, 9.0], "bonds_at_the_saddle": "Al–N 3.43 Å", "log10_prefactor": 13.9}, {"step": "N(CH3)3* → N(CH3)3(g)", "times": "11/3", "rev-vdW-DF2": [1.11, 1.11, 6.1, 7.9, 9.2], "r²SCAN+rVV10": [1.2, 1.2, 5.1, 7.1, 8.5], "optB88-vdW": [1.15, 1.15, 5.6, 7.5, 8.8], "RPBE": [0.3, 0.3, 13.0, 13.1, 13.1], "log10_prefactor": 17.6}, {"step": "2 H* → H2*", "times": "11/2", "rev-vdW-DF2": [0.8, 1.05, 2.4, 4.2, 5.6], "r²SCAN+rVV10": [0.92, 1.19, 0.9, 3.0, 4.5], "optB88-vdW": [0.87, 1.13, 1.5, 3.5, 5.0], "RPBE": [0.73, 1.05, 2.3, 4.2, 5.6], "bonds_at_the_saddle": "H–H 0.92 Å", "log10_prefactor": 13.4}, {"step": "H2* → H2(g)", "times": "11/2", "rev-vdW-DF2": [0.05, 0.05, 11.5, 11.4, 11.3], "r²SCAN+rVV10": [0.05, 0.05, 11.5, 11.4, 11.3], "optB88-vdW": [0.06, 0.06, 11.3, 11.3, 11.2], "RPBE": [-0.01, 0.0, 12.1, 11.9, 11.8], "log10_prefactor": 11.8}, {"step": "Al* → Al(s)", "times": "2/3", "reaction_energy_eV": {"rev-vdW-DF2": 0.08, "r²SCAN+rVV10": 0.0, "optB88-vdW": 0.17, "RPBE": 0.1}}]}]}, "competing_reactions": {"fastest_steps_of_each_reactant_and_ligand": {"Ni(tmeda)Cl2*": [{"step": "Ni(tmeda)Cl2* → Ni(tmeda)Cl* + Cl*", "rev-vdW-DF2": [-0.62, 0.01, 12.2, 12.2, 12.3], "r²SCAN+rVV10": [-0.63, 0.04, 11.9, 12.0, 12.1], "optB88-vdW": [-0.6, 0.01, 12.2, 12.3, 12.3], "RPBE": [-0.83, 0.0, 12.4, 12.4, 12.4], "bonds_at_the_saddle": "Ni–Cl 2.79 Å", "log10_prefactor": 12.3}, {"step": "Ni(tmeda)Cl2* → NiCl2* + tmeda*", "values": "as above"}, {"step": "Ni(tmeda)Cl2* + Al* → Ni(tmeda)Cl* + AlCl*", "values": "as above"}, {"step": "Ni(tmeda)Cl2* → Ni(tmeda)Cl2(g)", "rev-vdW-DF2": [4.91, 4.91, -34.3, -25.3, -19.0], "r²SCAN+rVV10": [4.47, 4.47, -29.5, -21.4, -15.6], "optB88-vdW": [5.03, 5.03, -35.5, -26.3, -19.9], "RPBE": [3.09, 3.09, -14.9, -9.3, -5.4], "log10_prefactor": 17.9}], "AlH3(N(CH3)3)*": [{"step": "AlH3(N(CH3)3)* → AlH2(N(CH3)3)* + H*", "values": "as above"}, {"step": "AlH3(N(CH3)3)* → AlH3* + N(CH3)3*", "rev-vdW-DF2": [0.0, 1.03, 3.4, 5.3, 6.5], "r²SCAN+rVV10": [0.12, 1.18, 1.8, 3.9, 5.4], "optB88-vdW": [-0.01, 1.02, 3.5, 5.3, 6.6], "RPBE": [0.14, 0.92, 4.6, 6.2, 7.3], "bonds_at_the_saddle": "Al–N 3.23 Å", "log10_prefactor": 14.3}, {"step": "AlH3(N(CH3)3)* → AlH3(N(CH3)3)(g)", "rev-vdW-DF2": [2.08, 2.08, -3.2, 0.5, 3.0], "r²SCAN+rVV10": [2.41, 2.41, -6.8, -2.5, 0.5], "optB88-vdW": [2.03, 2.03, -2.7, 0.9, 3.4], "RPBE": [1.3, 1.3, 5.1, 7.3, 8.8], "log10_prefactor": 18.7}], "tmeda*": [{"step": "tmeda* → CH3N(CH3)CH2CH2* + N(CH3)2*", "rev-vdW-DF2": [-1.93, 1.12, 3.8, 5.6, 6.9], "r²SCAN+rVV10": [-2.07, 1.07, 4.3, 6.0, 7.3], "optB88-vdW": [-2.02, 1.04, 4.6, 6.3, 7.5], "RPBE": [-2.12, 1.1, 4.0, 5.7, 7.0], "bonds_at_the_saddle": "C–N 2.28 Å", "log10_prefactor": 15.4}, {"step": "tmeda* → tmeda(g)", "values": "as above"}, {"step": "tmeda* → CH3N(CH2)CH2CH2N(CH3)CH3* + H*", "rev-vdW-DF2": [-0.51, 1.29, 1.3, 3.3, 4.8], "r²SCAN+rVV10": [-0.56, 1.37, 0.4, 2.6, 4.1], "optB88-vdW": [-0.59, 1.31, 0.9, 3.0, 4.5], "RPBE": [-0.44, 1.4, 0.1, 2.3, 3.9], "bonds_at_the_saddle": "C–H 1.52 Å", "log10_prefactor": 14.6}], "N(CH3)3*": [{"step": "N(CH3)3* → N(CH3)3(g)", "values": "as above"}, {"step": "N(CH3)3* → CH3N(CH2)CH3* + H*", "rev-vdW-DF2": [-0.57, 1.21, 1.5, 3.4, 4.8], "r²SCAN+rVV10": [-0.63, 1.29, 0.7, 2.7, 4.2], "optB88-vdW": [-0.64, 1.25, 1.1, 3.1, 4.5], "RPBE": [-0.49, 1.34, 0.1, 2.3, 3.8], "bonds_at_the_saddle": "C–H 1.51 Å", "log10_prefactor": 14.1}]}, "the_precursor_alone": {"about": "One dose and purge of the precursor on the clean face at 400 °C, in rev-vdW-DF2's simulation.", "gases_given_off_less_taken_up_per_nm2": {"Ni(tmeda)Cl2(g)": -15, "tmeda(g)": 15, "AlCl3(g)": 5.8, "H2(g)": 0.097, "CH3NCH2(g)": 0.094, "C2H4(g)": 0.036, "CH3N(CH3)CHCH2(g)": 0.018}, "left_on_each_nm2": {"Ni*": 12, "NiCl2*": 3.5, "AlCl3*": 1.7, "Cl*": 0.065}, "one_of_its_routes": "Ni(tmeda)Cl2(g) → NiCl2* + tmeda(g)", "steps": [{"step": "Ni(tmeda)Cl2(g) → Ni(tmeda)Cl2*", "values": "as above"}, {"step": "Ni(tmeda)Cl2* → NiCl2* + tmeda*", "values": "as above"}, {"step": "tmeda* → tmeda(g)", "values": "as above"}]}, "by_thermodynamics": {"about": "Each reactant's most favourable overall reaction by itself or with the film, whatever its rate, among the calculated solids and this network's gases, by rev-vdW-DF2's free energy at 300 °C.", "Ni(tmeda)Cl2": {"reaction": "11/3 Ni2Al3(s) + Ni(tmeda)Cl2(g) → 2/3 AlCl3(s) + 25/3 NiAl(s) + 2 AlN(s) + 2 C(s) + 4 CH4(g)", "electronic energy, and free energy at 200, 300 and 400 °C with each gas at 1 bar, in eV": {"rev-vdW-DF2": [-10.01, -12.4, -12.81, -13.21], "r²SCAN+rVV10": [-10.1, -12.49, -12.9, -13.3], "optB88-vdW": [-10.26, -12.66, -13.06, -13.47], "RPBE": [-9.16, -11.55, -11.96, -12.36]}, "agreement": "The functionals agree on the sign at 300 °C, where they differ by up to 1.10 eV, or 9% of its mean size."}, "AlH3(N(CH3)3)": {"reaction": "AlH3(N(CH3)3)(g) → AlN(s) + 3 CH4(g)", "electronic energy, and free energy at 200, 300 and 400 °C with each gas at 1 bar, in eV": {"rev-vdW-DF2": [-4.87, -5.97, -6.21, -6.44], "r²SCAN+rVV10": [-5.29, -6.39, -6.63, -6.86], "optB88-vdW": [-4.94, -6.04, -6.27, -6.5], "RPBE": [-4.98, -6.09, -6.32, -6.55]}, "agreement": "The functionals agree on the sign at 300 °C, where they differ by up to 0.42 eV, or 7% of its mean size."}}, "decomposition_in_the_gas": {"method": "Single points in Gaussian bases in our DFT code, on PBE0-D3(BJ) structures, for the single steps that a search with the learned potential OrbMol-v2 found likeliest. Saddles have transition-state theory's rates, and bonds that break without one a ceiling, from rejoining at every collision. The rates are for 10 Pa of the vapour in 100 Pa of N2, and are forward ones alone, so less is lost where the products rejoin. Surfaces, chains and routes of several steps aren't counted, and can be far faster. Against 5 measured rates of silanes' and aluminium alkyls' eliminations at high pressure, the rates were off by a mean factor of 18.1 in ωB97M-V, 19.8 in PBE0-D3(BJ) and 86.0 in r²SCAN-D4. As free-energy barriers, in ωB97M-V, 8 differences between them of over 0.2 eV (0.68 on average) were 29% off, and 100% had the right sign. So ωB97M-V missed our pass mark (tenfold, with differences under 50% off and 85% right in sign). No transition metal's rate was checked, nor the slowing at low pressure. These rates aren't in the simulation.", "Ni(tmeda)Cl2": {"fastest_at_400_°C": "Ni(tmeda)Cl2 → NiCl2 + tmeda", "doubts": ["Some of these results are doubtful; see the notes after them."], "log10 of a ceiling on the calculated channels' forward rate per second at 200, 300 and 400 °C": {"ωB97M-V": [-6.5, -2.2, 0.9], "PBE0-D3(BJ)": [-5.7, -1.5, 1.4], "r²SCAN-D4": [-5.7, -1.4, 1.5], "ωB97M(2)": [-7.6, -3.0, 0.1], "CCSD(T)": [-9.4, -4.5, -1.1]}, "notes_on_the_results": {"doubts": ["ωB97M-V's energy of Ni(tmeda)Cl2 → NiCl2 + tmeda is 26 kJ/mol below CCSD(T)'s 269 (both electronic), so the main value is unsure."]}}, "AlH3(N(CH3)3)": {"fastest_at_400_°C": "AlH3(N(CH3)3) → AlH3 + N(CH3)3", "log10 of a ceiling on the calculated channels' forward rate per second at 200, 300 and 400 °C": {"ωB97M-V": [2.3, 4.2, 5.3], "PBE0-D3(BJ)": [2.3, 4.2, 5.3], "r²SCAN-D4": [2.0, 4.1, 5.2], "ωB97M(2)": [2.2, 4.2, 5.3], "CCSD(T)": [2.1, 4.1, 5.3]}}}}, "simulated_growth": {"about": "Simulated every 25 °C. Growth is the metal's atoms a nm² in the last cycle, and counts from 0.15. It's unlimited, as in chemical vapour deposition, if it's over 30 or if a dose of the precursor by itself still deposits over a quarter as much after 200 to 1,900 s of it, on the shared steps, which lack any traps or routes that this cycle's add. That deposit may then still be changing, by tenfold or more. What one reactant deposits otherwise is named at about that share, and etching is a net loss of the metal. Such rates assume an endless supply of gas. Self-limited growth needn't be saturated, since the cycle may clear the residues that stop a reactant by itself. A window is where growth is self-limited, the metal's share of the deposit is within 9 at.% of the film's, the precursor doesn't go on depositing with its residues, and no foreign solid is named. One is named only if it's favoured at the end of every dose (in unlimited growth, of the precursor's), among the elements and the incomplete set of compounds, nearly all binary, that were calculated. The face also has to hold over one atom a nm² of each of its foreign elements, even if only in whole ligands, so a solid may be favoured within a window too. Of several, the one that gains most for each of its atoms is named, though another may be more stable. All four functionals put every checked deposition from a halide, a carbonyl or RuO4 too far uphill, by about half of its enthalpy's mean size, so a lack of growth, or etching, may be false even where they agree.", "doubt": "As the precursor lands, a ligand already lets go of much of its hold on the metal, so its binding includes that, and its first barriers aren't those of the whole molecule. Whether a search finds such a form is partly chance, and can make similar precursors' binding differ by over 2 eV. The precursor's carbon has no sink in the model's main runs, so any that stays shuts the face, and limits the growth by assumption. A lack of deposition by the precursor alone, or a window's upper end, is therefore no sign that it's stable. In the other limit, if its carbon can also become graphite with no barrier, which may be too easy, the precursor alone still stops up to 650 °C in rev-vdW-DF2. Other residues, or fragments that don't reach bare C, can still shut the face, so that is no sign of stability either. No calculated solid limits how fast AlHCl2 can leave, so that volatility is assumed. AlCl3 leaves as fast as its vapour pressure in the model allows at 50 °C in r²SCAN+rVV10; 50 to 75 °C in optB88-vdW. That rate is an upper bound, and the pressure can be several powers of ten off, so any etching, onset or end of growth there is unsure. Each functional takes free Ni(tmeda)Cl2 at its own lowest spin, with 0 unpaired electrons in rev-vdW-DF2, but 2 in r²SCAN+rVV10 and 2 in RPBE. On the face they all began from rev-vdW-DF2's spin, so one that favours another may bind it too weakly, by up to several tenths of an eV. In rev-vdW-DF2 at 100 to 150 and 200 to 400 °C a dose converts or removes nearly all of the main solid in the one layer within reach, so with a deeper reach it might go on.", "rev-vdW-DF2": {"°C": [100, 150, 200, 250, 300, 350, 400], "Ni in a cycle": [6.3, 21, 26, 31, 34, 34, 33], "Al in a cycle": [12000000, 11000000, 11000000], "Ni from the precursor alone, with no sink for its carbon": [0, 0, -0.012, 0, 0, 0.0052, 0], "Ni from the precursor alone, if its residues can form solids, and its carbon graphite, with no barrier": [0, 0, -0.012, 0, 0, 0.0056, 0], "atoms from AlH3(N(CH3)3) alone, in one dose after a long exposure of the clean face": [12000000, 1600000, 830000], "still_changing_in_the_last_cycle": "125, 175 and 400 °C", "C left in broken ligands by its first dose": [0.019, 0.092, 0.018, 0.035, 0.031, 0.019, 0.02]}, "r²SCAN+rVV10": {"outcomes": {"50 °C": "growth, off the film's composition; the co-reactant by itself, from the clean face, goes on depositing its own metal", "75 °C": "growth, with solid AlN favoured; the co-reactant by itself, from the clean face, goes on depositing its own metal", "100 °C": "growth, off the film's composition, with solid AlN favoured; the co-reactant by itself, from the clean face, goes on depositing its own metal", "150 to 425 °C": "the cycles deposit an excess of the co-reactant's metal, off the film's composition; a dose converts or removes nearly all of the main solid within reach, so the amounts may depend on that assumed depth; the co-reactant by itself, from the clean face, goes on depositing its own metal", "450 °C": "the cycles deposit an excess of the co-reactant's metal, off the film's composition, with solid AlN favoured; the co-reactant by itself, from the clean face, goes on depositing its own metal", "475 °C": "the cycles deposit an excess of the co-reactant's metal, off the film's composition; a dose converts or removes nearly all of the main solid within reach, so the amounts may depend on that assumed depth; the co-reactant by itself, from the clean face, goes on depositing its own metal", "500 to 600 °C": "the cycles deposit an excess of the co-reactant's metal, off the film's composition, with solid AlN favoured; a dose converts or removes nearly all of the main solid within reach, so the amounts may depend on that assumed depth; the co-reactant by itself, from the clean face, goes on depositing its own metal", "625 to 650 °C": "unlimited growth, off the film's composition, with solid C favoured; a dose converts or removes nearly all of the main solid within reach, so the amounts may depend on that assumed depth; the co-reactant by itself, from the clean face, goes on depositing its own metal"}, "°C": [100, 150, 200, 250, 300, 350, 400], "Ni in a cycle": [1.8, 15, 16, 17, 24, 25, 24], "Al in a cycle": [31, 1200, 22000, 240000, 8500000, 11000000], "Ni from the precursor alone, with no sink for its carbon": [0, 0.019, 0.018, -0.016, -0.013, 0.025, 0], "Ni from the precursor alone, if its residues can form solids, and its carbon graphite, with no barrier": [0, 0.019, 0.018, -0.016, -0.013, 0.025, 0], "atoms from AlH3(N(CH3)3) alone, in one dose after a long exposure of the clean face": [34, 4900000], "still_changing_in_the_last_cycle": "475 and 550 °C", "C left in broken ligands by its first dose": [0, 0.0073, 0.1, 0.39, 0.5, 0.5, 0.48]}, "optB88-vdW": {"outcomes": {"50 °C": "growth, with solid AlCl3 favoured; the co-reactant by itself, from the clean face, goes on depositing its own metal", "75 °C": "the cycles deposit an excess of the co-reactant's metal, off the film's composition, with solid AlN favoured; the co-reactant by itself, from the clean face, goes on depositing its own metal", "100 to 125 °C": "the cycles deposit an excess of the co-reactant's metal, off the film's composition, with solid Al4C3 favoured; a dose converts or removes nearly all of the main solid within reach, so the amounts may depend on that assumed depth; the co-reactant by itself, from the clean face, goes on depositing its own metal", "150 to 225 °C": "the cycles deposit an excess of the co-reactant's metal, off the film's composition; a dose converts or removes nearly all of the main solid within reach, so the amounts may depend on that assumed depth; the co-reactant by itself, from the clean face, goes on depositing its own metal", "275 °C": "the cycles deposit an excess of the co-reactant's metal, off the film's composition; a dose converts or removes nearly all of the main solid within reach, so the amounts may depend on that assumed depth; the co-reactant by itself, from the clean face, goes on depositing its own metal", "300 to 425 °C": "unlimited growth, off the film's composition, with solid C favoured; a dose converts or removes nearly all of the main solid within reach, so the amounts may depend on that assumed depth; the co-reactant by itself, from the clean face, goes on depositing its own metal", "450 °C": "the cycles deposit an excess of the co-reactant's metal, off the film's composition, with solid AlN favoured; a dose converts or removes nearly all of the main solid within reach, so the amounts may depend on that assumed depth; the co-reactant by itself, from the clean face, goes on depositing its own metal", "475 to 500 °C": "the cycles deposit an excess of the co-reactant's metal, off the film's composition, with solid C favoured; a dose converts or removes nearly all of the main solid within reach, so the amounts may depend on that assumed depth; the co-reactant by itself, from the clean face, goes on depositing its own metal", "525 °C": "unlimited growth, off the film's composition, with solid C favoured; a dose converts or removes nearly all of the main solid within reach, so the amounts may depend on that assumed depth; the co-reactant by itself, from the clean face, goes on depositing its own metal", "550 to 575 °C": "the cycles deposit an excess of the co-reactant's metal, off the film's composition, with solid C favoured; a dose converts or removes nearly all of the main solid within reach, so the amounts may depend on that assumed depth; the co-reactant by itself, from the clean face, goes on depositing its own metal", "600 to 650 °C": "the cycles deposit an excess of the co-reactant's metal, off the film's composition; a dose converts or removes nearly all of the main solid within reach, so the amounts may depend on that assumed depth; the co-reactant by itself, from the clean face, goes on depositing its own metal"}, "°C": [100, 150, 200, 250, 300, 350, 400], "Ni in a cycle": [7.1, 22, 25, 30, 30, 30, 30], "Al in a cycle": [9500000, 11000000, 11000000], "Ni from the precursor alone, with no sink for its carbon": [0, 0, -0.0083, 0, 0, 0.0053, 0], "Ni from the precursor alone, if its residues can form solids, and its carbon graphite, with no barrier": [0, 0, -0.0083, 0, 0, 0.0054, 0], "atoms from AlH3(N(CH3)3) alone, in one dose after a long exposure of the clean face": [8400000, 1600000, 1200000], "still_changing_in_the_last_cycle": "75, 425 to 475 and 575 to 650 °C", "C left in broken ligands by its first dose": [0, 0.082, 0.051, 0.0098, 0.0093, 0.015, 0.16]}, "RPBE": {"outcomes": {"50 to 250 °C": "the cycles deposit an excess of the co-reactant's metal, off the film's composition; a dose converts or removes nearly all of the main solid within reach, so the amounts may depend on that assumed depth; the co-reactant by itself, from the clean face, goes on depositing its own metal", "275 to 475 °C": "unlimited growth, off the film's composition; a dose converts or removes nearly all of the main solid within reach, so the amounts may depend on that assumed depth; the co-reactant by itself, from the clean face, goes on depositing its own metal", "500 to 650 °C": "the cycles deposit an excess of the co-reactant's metal, off the film's composition; a dose converts or removes nearly all of the main solid within reach, so the amounts may depend on that assumed depth; the co-reactant by itself, from the clean face, goes on depositing its own metal"}, "°C": [100, 150, 200, 250, 300, 350, 400], "Ni in a cycle": [20, 21, 23, 28, 30, 32, 33], "Al in a cycle": [1100000, 4400000, 9200000], "Ni from the precursor alone, with no sink for its carbon": [0, -0.013, 0, 0.008, 0, 0, 0], "Ni from the precursor alone, if its residues can form solids, and its carbon graphite, with no barrier": [0, -0.013, 0, 0.008, 0, 0, 0], "atoms from AlH3(N(CH3)3) alone, in one dose after a long exposure of the clean face": [1100000, 4400000, 9200000], "still_changing_in_the_last_cycle": "550 to 650 °C", "C left in broken ligands by its first dose": [0, 0, 0, 0, 0, 0, 0]}, "rev-vdW-DF2, if every adsorbate crowds every other": {"50 °C": "no growth of Ni2Al3, with solid AlCl3 favoured; the co-reactant by itself, from the clean face, goes on depositing its own metal", "75 °C": "growth, off the film's composition, with solid AlN favoured; the co-reactant by itself, from the clean face, goes on depositing its own metal", "100 °C": "the cycles deposit an excess of the co-reactant's metal, off the film's composition, with solid AlN favoured; the co-reactant by itself, from the clean face, goes on depositing its own metal", "125 °C": "the cycles deposit an excess of the co-reactant's metal, off the film's composition, with solid C favoured; a dose converts or removes nearly all of the main solid within reach, so the amounts may depend on that assumed depth; the co-reactant by itself, from the clean face, goes on depositing its own metal", "150 to 175 °C": "no growth of Ni2Al3; the co-reactant by itself, from the clean face, goes on depositing its own metal", "200 to 500 °C": "the cycles deposit an excess of the co-reactant's metal, off the film's composition; a dose converts or removes nearly all of the main solid within reach, so the amounts may depend on that assumed depth; the co-reactant by itself, from the clean face, goes on depositing its own metal", "525 to 650 °C": "the cycles deposit an excess of the co-reactant's metal, off the film's composition, with solid AlN favoured; a dose converts or removes nearly all of the main solid within reach, so the amounts may depend on that assumed depth; the co-reactant by itself, from the clean face, goes on depositing its own metal"}, "rev-vdW-DF2, if a metal atom can join or leave the film with one halogen, as at a kink": {"50 to 75 °C": "the cycles deposit an excess of the co-reactant's metal, off the film's composition, with solid Al4C3 favoured; the co-reactant by itself, from the clean face, goes on depositing its own metal", "100 to 125 °C": "the cycles deposit an excess of the co-reactant's metal, off the film's composition, with solid AlN favoured; a dose converts or removes nearly all of the main solid within reach, so the amounts may depend on that assumed depth; the co-reactant by itself, from the clean face, goes on depositing its own metal", "150 °C": "the cycles deposit an excess of the co-reactant's metal, off the film's composition; a dose converts or removes nearly all of the main solid within reach, so the amounts may depend on that assumed depth; the co-reactant by itself, from the clean face, goes on depositing its own metal", "175 °C": "the cycles deposit an excess of the co-reactant's metal, off the film's composition, with solid C favoured; the co-reactant by itself, from the clean face, goes on depositing its own metal", "200 to 225 °C": "the cycles deposit an excess of the co-reactant's metal, off the film's composition; a dose converts or removes nearly all of the main solid within reach, so the amounts may depend on that assumed depth; the co-reactant by itself, from the clean face, goes on depositing its own metal", "250 to 625 °C": "unlimited growth, off the film's composition, with solid C favoured; a dose converts or removes nearly all of the main solid within reach, so the amounts may depend on that assumed depth; the co-reactant by itself, from the clean face, goes on depositing its own metal", "650 °C": "the cycles deposit an excess of the co-reactant's metal, off the film's composition; a dose converts or removes nearly all of the main solid within reach, so the amounts may depend on that assumed depth; the co-reactant by itself, from the clean face, goes on depositing its own metal"}}, "one_simulated_cycle": {"about": "Cycle 100 of rev-vdW-DF2's simulation at 50 °C, on each nm². Only the largest amounts are given.", "doses": [{"dose": "Ni(tmeda)Cl2", "gases_given_off_less_taken_up": {"Ni(tmeda)Cl2(g)": -2.9, "tmeda(g)": 2.9, "AlCl3(g)": 1.6, "AlHCl2(g)": 0.44, "H2(g)": 0.39}, "left_after_its_purge": {"Al*": 12, "Cl*": 3.5, "AlCl3*": 2.9, "H*": 2.0, "AlHCl2*": 0.16, "AlCl*": 0.074}, "change_in_solids": {"Al(s)": -10, "NiAl3(s)": 2.9}}, {"dose": "AlH3(N(CH3)3)", "gases_given_off_less_taken_up": {"H2(g)": 120, "N(CH3)3(g)": 79, "AlH3(N(CH3)3)(g)": -79, "AlCl3(g)": 0.018}, "left_after_its_purge": {"Al*": 12, "Cl*": 3.5, "H*": 2.6, "AlCl3*": 2.6, "AlHCl2*": 0.62, "AlH*": 0.18}, "change_in_solids": {"Al(s)": 78}}]}, "simulated_window_up_to_400_°C": {"rev-vdW-DF2": "none", "r²SCAN+rVV10": "none", "optB88-vdW": "none", "RPBE": "none", "agreement": "No functional has one.", "rev-vdW-DF2, if every adsorbate crowds every other": "none", "rev-vdW-DF2, if a metal atom can join or leave the film with one halogen, as at a kink": "none"}}